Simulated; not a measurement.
{"formula": "YPdAuZn", "space_group": "R3m", "property": "electric field gradients and quadrupole couplings", "method": {"name": "r²SCAN", "program": "our DFT code", "known_error": "These runs use's own PAW data, which differ from the ground state's."}, "notes": ["The gradients are for atoms at rest. Vzz is the tensor's principal value of largest size. A coupling is the size of eQVzz/h, for the isotope's tabulated quadrupole moment Q (Stone, IAEA, INDC(NDS)-0833, 2021).", "Spin–orbit coupling is left out, which can move the gradients at and beside Au. In our tests it moved some heavy elements' by next to nothing, and Bi's in Bi₂Se₃ by over half."], "caution": "Some of these results are doubtful; see the notes after them.", "values": {"sites": {"Y": {"Vzz_1e21_V_per_m2": -4.55, "asymmetry": 0.0}, "Pd": {"Vzz_1e21_V_per_m2": 8.23, "asymmetry": 0.0, "isotope": "105Pd", "quadrupole_coupling_size_MHz": 131, "highest_NQR_line_MHz": 39.4}, "Au": {"Vzz_1e21_V_per_m2": 18.1, "asymmetry": 0.0, "Vzz_axis": "along c (towards a neighbouring Y)", "isotope": "197Au", "quadrupole_coupling_size_MHz": 239, "highest_NQR_line_MHz": 120}, "Zn": {"Vzz_1e21_V_per_m2": 6.97, "asymmetry": 0.0, "isotope": "67Zn", "quadrupole_coupling_size_MHz": 20.6, "highest_NQR_line_MHz": 6.17}}}, "structure": {"cell": {"a": 4.444, "c": 13.562}, "sites": [["Y", "3a", 0, 0, 0], ["Pd", "3a", 0, 0, 0.2161], ["Au", "3a", 0, 0, 0.7814], ["Zn", "3a", 0, 0, 0.5134]], "relaxed_in": "r²SCAN", "starting_structure": "a calculated one from the Alexandria database"}, "ground_state": {"method": "r²SCAN", "program": "our DFT code", "energy_above_hull_meV_per_atom": 70, "magnetic_order": "none"}, "notes_on_the_results": {"notes": ["By Löwdin's projections in our DFT code, Au's d orbitals hold 9.66 electrons, and dxy + dx²−y² − (dxz + dyz)/2 − dz² is 0.00, with z along the axis of Vzz. These counts move charge from anions to cations, so they compare only between sites with like neighbours, and to about 0.03 electron. A positive imbalance makes Vzz more positive, but uneven p orbitals, which aren't counted, often outweigh it.", "The gradient at Pd is what is left of large parts that cancel. In our repeats of gradients over 0.3 × 10²¹ V/m² that passed our other checks, our DFT code's and VASP's sizes differed by over a quarter at 3 of 36 sites of Pd.", "The gradient at Au is less sure than the known error says. Those of linear gold(I) were 11 to 38% too small, and those of square-planar gold(III) up to 1.9 mm/s off, most of all where the measured one is near zero.", "At Y, Pd and Zn, a coarser mesh of k-points may change the gradient by up to a quarter, or by 0.04 × 10²¹ V/m² where it is small."]}, "run_times": {"this_property": ["Our DFT code, r²SCAN single point with electric field gradients (4 atoms, 12,500 k-points): 2.3 min on 4 vCPUs (Intel Xeon).", "Our DFT code, r²SCAN single point with electric field gradients on a coarser k-mesh as a check (4 atoms, 5,400 k-points): 73 s on 4 vCPUs (Intel Xeon).", "Our DFT code, r²SCAN single point (4 atoms, 2,700 k-points): 41 s on 4 vCPUs (AMD EPYC).", "Together these used 17 vCPU-minutes."]}}